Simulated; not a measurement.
{"formula": "Co2RhIr", "space_group": "P4mm", "property": "relaxed structure and formation energy", "method": {"name": "r²SCAN", "program": "dft", "known_error": "On magnetic metals in our tests, it missed measured formation enthalpies by 0.08 eV per atom and volumes by 2% on average. Its competing phases and elements may have used any of our builds. Put on one zero, their energies agreed within 0.13 meV per atom in nine of ten, but about one magnetic run in fifty ended in another state."}, "notes": ["A learned potential took the relaxation's first steps, and DFT finished it. No distortion of lower symmetry was looked for, except any that an order of spins or orbitals brings, so the crystal may be unstable against one.", "The values with spin–orbit coupling rest on a further run, with no atom moved and the spins started along c. All the others leave it out.", "The hull is built from a list of measured and predicted phases of these elements, in the same method. Most of those were relaxed by a learned potential and then loosely by DFT, which in a few left the potential's cell as it was.", "In our tests the cohesive energies of 22 transition metals missed by 0.4 eV per atom on average, and a compound carries its elements' errors in proportion.", "The states at the Fermi level are averaged over about 0.1 eV.", "A label such as Co1 counts that element's sites, in the structure's order.", "The formation energy is relative to ferromagnetic fcc Co (lower in r²SCAN than its usual form), fcc Rh and fcc Ir.", "r²SCAN puts the magnetic metals Cr, Fe and Co too low in energy beside many of their compounds, so one that has been made can seem unstable, most of all where that element is among its competing phases. In our tests, the formation energies of CoSb, Co₂P, Zr₂Co, HfCo₂, FeGe, FeSi and Cr₃Si lay about 0.1 to 0.2 eV per atom above measured ones, but those of Pt's alloys with Cr or Fe (CrPt₃, FePt, FePt₃ and Fe₃Pt) lay about as far below.", "r²SCAN can give a metal moments that are too large, or that the real one lacks, and can choose the wrong order."], "structure": {"cell": {"a": 2.7, "c": 6.9}, "sites": [["Co", "1a", 0, 0, 0], ["Co", "1b", 0.5, 0.5, 0.2138], ["Rh", "1a", 0, 0, 0.4684], ["Ir", "1b", 0.5, 0.5, 0.7446]], "relaxed_in": "r²SCAN", "before_relaxation": {"source": "a calculated one from the Alexandria database", "space_group": "P4mm", "cell": {"a": 2.673, "c": 7.135}, "sites": [["Co", "1a", 0, 0, 0], ["Co", "1b", 0.5, 0.5, 0.2216], ["Rh", "1a", 0, 0, 0.4763], ["Ir", "1b", 0.5, 0.5, 0.7479]]}}, "values": {"formation_energy_eV_per_atom": 0.048, "energy_above_hull_meV_per_atom": 66, "cohesive_energy_eV_per_atom": 5.46, "band_gap_eV": 0.0, "states_at_fermi_level_per_eV_per_atom": 1.1, "unenhanced_sommerfeld_coefficient_mJ_per_K2_per_mol_of_atoms": 2.6, "density_g_per_cm3": 13.64, "volume_Å3_per_atom": 12.57, "magnetic_order": "antiferromagnetic", "kind_of_order_is_decided_in_this_method": true, "net_moment_μB_per_formula_unit": 0.0, "formation_energy_with_spin_orbit_eV_per_atom": 0.042, "band_gap_with_spin_orbit_eV": 0.0, "states_at_fermi_level_with_spin_orbit_per_eV_per_atom": 1.11, "dimensions_of_bonding": 3, "is_polar": true, "nearest_neighbours_Å": {"Co–Co": 2.41, "Co–Rh": 2.59, "Co–Ir": 2.6}, "neighbours": {"Co1": "8 Co (4 at 2.41 and 4 at 2.70 Å) and 4 Ir at 2.60 Å [cuboctahedron]", "Co2": "8 Co (4 at 2.41 and 4 at 2.70 Å) and 4 Rh at 2.59 Å [cuboctahedron]", "Rh": "4 Co at 2.59 Å, 4 Ir at 2.70 Å and 4 Rh at 2.70 Å [cuboctahedron]", "Ir": "4 Co at 2.60 Å, 4 Rh at 2.70 Å and 4 Ir at 2.70 Å [cuboctahedron]"}, "lowest_mixture_of_other_formulas": [{"formula": "RhIr2", "space_group": "Immm", "share_of_atoms": 0.375, "formation_energy_eV_per_atom": -0.027, "structure_is_from": "Alexandria"}, {"formula": "Co", "share_of_atoms": 0.354}, {"formula": "Co7Rh6", "space_group": "R-3m", "share_of_atoms": 0.271, "formation_energy_eV_per_atom": -0.029, "structure_is_from": "our own calculations"}], "energy_above_that_mixture_meV_per_atom": 66}, "notes_on_the_results": {"notes": ["Another structure of this formula, one built by analogy with a form of Mn₂RhIr, in space group Fm-3m, lies 11 meV per atom below the crystal. That structure has a formation energy of 0.037 eV per atom and 13.0 Å³ per atom, and is listed with 4 atoms in its primitive cell. On its own mesh of k-points, that structure's gap is zero in r²SCAN."]}, "run_times": {"relaxation_and_ground_state": ["The learned potential PET-OMat, first guess at the structure, which DFT may not use (4 atoms): 7 s on 4 vCPUs (AMD EPYC).", "r²SCAN single point, 14 runs: from 12 s (4 atoms, 196 k-points, spin-polarised) to 59 s (16 atoms, 216 k-points, spin-polarised, light settings) on 4 vCPUs (Intel Xeon), summing to 5.8 min.", "r²SCAN single point, 5 runs (spin-polarised): from 22 s (8 atoms, 432 k-points, light settings) to 93 s (16 atoms, 288 k-points, light settings) on 16 vCPUs (Intel Xeon), summing to 3.9 min.", "r²SCAN relaxation (4 atoms, 726 k-points, spin-polarised, 6 steps): 39 s on 4 vCPUs (Intel Xeon).", "r²SCAN relaxation, 4 runs (spin-polarised): from 40 s (4 atoms, 4,056 k-points, 7 steps) to 2.6 min (8 atoms, 400 k-points, 13 steps) on 16 vCPUs (Intel Xeon), summing to 5.2 min.", "r²SCAN single point with band energies (8 atoms, 2,028 k-points, bands at 223 k-points, spin-polarised): 36 s on 16 vCPUs (Intel Xeon).", "r²SCAN single point with density of states (8 atoms, 363 k-points, 2,904-point k-mesh for the density of states, spin-polarised): 22 s on 16 vCPUs (Intel Xeon).", "r²SCAN+SOC single point with density of states (8 atoms, 363 k-points, 2,904-point k-mesh for the density of states): 82 s on 16 vCPUs (Intel Xeon).", "Together these used 3.5 vCPU-hours."]}}